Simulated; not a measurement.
{"defect": "a dangling bond on C, backed by three Si", "passivant": "H", "place": "0.9 Å into the 4H-SiC from interface 2, the C face, (000-1), of 4H-SiC under SiO₂", "stack": "SiO₂ on the polar faces of 4H-SiC (model 3)", "series": ["one dangling bond's passivants (at H184, a dangling bond on C, backed by three Si) in a stack of SiO₂ on the polar faces of 4H-SiC (model 3), by the passivant", "H on the dangling bonds in a stack of SiO₂ on the polar faces of 4H-SiC (model 3)"], "model": "The clean cell has 280 atoms and is 11.1 × 11.1 Å in the plane. It repeats 15 Å of 4H-SiC and 12 Å of amorphous SiO₂, with no vacuum. In the plane the 4H-SiC has r²SCAN's lattice constant (a = 3.078 Å). The film is one small, fully bonded network of about 2.2 g/cm³, which stands in for the glass. Interface 1 has 11 Si–O bonds to the film, with one C adatom on a hollow between three Si (the H3 site). Interface 2 has six C–Si and three C–O bonds to the film. The cell is one of 48 networks that were annealed by switching bonds under a model of springs, with eight H atoms on chosen sorts of site. The learned potential PET-MAD relaxed the lowest, and r²SCAN chose among eight for a low energy, a clean gap, a small field in the channel and a usual density. The cell was aged until 47 anneals and pushes with PET-MAD proposed nothing that r²SCAN put 0.01 eV lower. r²SCAN then relaxed its atoms and its period. A real interface has many local structures, and this is only one.", "method": "Plane-wave PAW DFT in our DFT code, with waves that fade out about a cutoff of 510 eV and end at 561, the one k-point (¼, ¼, ¼) and 0.01 eV of Gaussian smearing. The meta-GGA r²SCAN and the screened hybrid HSE06 each relaxed all the atoms, at a fixed lattice. The learned potential PET-MAD, which knows no charge, relaxed 12 starts of the bare defect and 13 with the passivant, and proposed their forms. Rough neutral single points, and then the relaxed states' orbitals, suggested which charges could be stable with the Fermi level between about -1.6 and 4.7 eV on HSE06's scale below. No charge past ±4 was tried, nor past ±2 in a cell that differs from the clean one only by an O atom or an added H. r²SCAN relaxed the likeliest forms, and any that were built by rule, with the charge +1, 0 or −1 when bare and +2 or 0 with the passivant. In each charge that the passivated one held, it also relaxed any new form among the lowest two that another learned potential found from those forms and 32 or more distortions. HSE06 relaxed the lowest of them, and further starts. Each charge's lowest state was then solved again with a free spin and a search for lower electronic states. A charge counts only if it stays at the defect, and its periodic images are removed by this study's own solution of Komsa and Pasquarello's model for layered dielectrics. The single points are only of the charges that HSE06 holds. So small a cell can't show a shallow level. A layer's band edges are calculated apart, in the same functional on a k-mesh, and lined up by the potential at its inner atoms. They are the bulk material's, and lack a thin layer's confinement, though a monolayer's are those of the lone sheet. A crystal's have r²SCAN's shift from spin–orbit coupling, which nothing else has, and a glass's lie in the tails of its bands. No energy has vibrations or temperature.", "known_errors": "Against 10 measured activation energies of H₂'s reaction with dangling bonds and of the H's loss, with zero-point terms, HSE06 was 0.35 eV off on average (16% of their size). That missed our marks, but beat predicting no change between like cases. The others' mean misses were: HISS 0.36 eV (17%), r²SCAN 0.39 eV (18%). At the Si and Ge of a channel, its barriers counted from H₂ in the gas were on average 0.33 eV too low (21%), and its energies to free an H atom 0.48 eV too high (18%). Some of the measured barriers count from H₂ dissolved in the oxide, which could move that first error by 0.1 eV (6%) either way. Those are all in Si, SiGe, SiC or SiO₂, and no other material's, passivant's or step's energy was checked. r²SCAN's anharmonic X–H stretches were on average 2.6% from 12 measured ones, some of them on free surfaces. That failed our check, as it did no better between like cases than predicting no change. Against 10 measured levels of dangling bonds at Si and SiC under SiO₂, HSE06 was 0.58 eV off on average (28% of the gap). That failed our check, as it did no better between like cases than predicting no change. On Si its +1/0 levels were on average 0.31 eV too low (28%), and its 0/−1 levels 0.13 eV too high (12%). On SiC those of a C adatom over a second-layer C, which may not be the measured centre, were 2.01 eV too high (62%). On the hollow site, which was tried afterwards, its +1/0 level was 0.43 eV too low (13%), and its 0/−1 level 0.92 eV too high (28%). Against 46 measured levels of main-group defects in bulk crystals, placed in the middle of such stacks' channels, HSE06 gave a value for 43, and was 0.13 eV off on average (7% of the gap). That missed our marks, but beat predicting no change between like cases. Against 24 measured levels of transition metals placed likewise, HSE06 was 0.18 eV off on average (13% of the gap). That passed our check. Against 9 measured levels in insulators, which are less surely assigned, HSE06 gave a value for 7, and was 0.54 eV off on average (8% of the insulator's calculated gap), mostly too low. That missed our marks, but beat predicting no change between like cases. Against 36 measured valence offsets at insulators, HSE06 was 0.73 eV off on average (36% of their size), mostly too low. That missed our marks, but beat predicting no change between like cases. HSE06's isotropic hyperfine couplings were a median of 22% from 9 measured ones. That missed our marks, but beat predicting no change between like cases. This stack's HSE06 barrier for holes from 4H-SiC into amorphous SiO₂, at its (0001) face, is 0.30 eV (11%) under the median of 4 laboratories' measurements, which span 1.1 eV. This stack's HSE06 barrier for electrons from the valence edge of 4H-SiC into amorphous SiO₂, at its (0001) face, is 1.05 eV (18%) under one laboratory's measurement. A 4×4 k-mesh moved r²SCAN's formation energies of seven defects by up to 0.03 eV (about 1%) in a stack on Si that is 12 Å wide, and a Si vacancy's by 0.18 eV (about 5%) in one of 11 Å. The search for forms had one round unless the method says two, and it can miss a lower one, above all in a glass. After one round, a harder search put some charge over 0.1 eV lower in r²SCAN in 18 of 70 random defects, by 0.55 eV on average (19% of those formation energies) and up to 1.3. After two, a third round did so in 8 of 50 others, by 0.47 eV on average (23% of those formation energies) and up to 1.0. A state with fewer than two unpaired electrons had our DFT code's light search for lower electronic states, and its standard one lowered none of 180 such states. In 139 defects, VASP's r²SCAN levels on the same structures differed by 0.02 eV on average (0.8% of the first layer's HSE06 gap). In 73 cases drawn at random, a wider search from another seed found a passivated form over 0.1 eV lower in r²SCAN for 21, by up to 3.44 eV (74% of its binding energy). In 69 cases, VASP's r²SCAN binding energy on the same structures differed by 0.03 eV on average (0.5%).", "notes": ["The passivated site is the clean stack's own, which was built round this H.", "In each charge the search preferred forms in which the passivant stays as a cap on that atom. One with other bonds can be lower.", "The lone interstitial: In HSE06's charge +1 it brings the new bonds Si110–H281 and C125–H281. In HSE06's charge −1 it brings the new bonds Si79–H281, Si80–H281, Si83–H281 and Si112–H281.", "Bare: At a level outside the gap of 4H-SiC, one of the two charges would in time give its carrier to those bands. It stays at the defect here, since this thin cell's gap is wider or its own atoms hold it.", "With the passivant: Other charges were tried only in r²SCAN, which gave none that HSE06 took up. This cell can't show a shallow level.", "The interstitial H that some binding energies count from isn't at the named place in every charge. In HSE06 its charge −1 lies 7.0 Å into the 4H-SiC."], "conventions": "Edges, levels and orbitals count from each functional's own valence edge of 4H-SiC, where that layer comes nearest to the bare defect, though a lone interstitial inside that layer counts from the edge at its own place. A built-in field makes that edge vary with depth, which moves any energy that changes the charge. A binding energy is what it takes to remove the passivant, and a reaction energy is negative where passivation gives energy off. An energy at an edge or at mid-gap has the Fermi level there in 4H-SiC, and each defect in its lowest held charge. Atoms keep their numbers in the clean stack, added ones follow those, and z runs across the layers. Each near atom is at its periodic image nearest the defect, so a bond may cross the cell's edge. An IAO charge is an atom's charge in our DFT code's intrinsic atomic orbitals.", "band_edges_eV": {"HSE06": {"4H-SiC": {"valence": 0.0, "conduction": 3.13}, "amorphous SiO₂": {"valence": -2.65, "conduction": 4.82}}, "HISS": {"4H-SiC": {"valence": 0.0, "conduction": 3.67}, "amorphous SiO₂": {"valence": -3.01, "conduction": 5.54}}, "TASK": {"4H-SiC": {"valence": 0.0, "conduction": 2.96}, "amorphous SiO₂": {"valence": -2.45, "conduction": 6.05}}, "r²SCAN": {"4H-SiC": {"valence": 0.0, "conduction": 2.6}, "amorphous SiO₂": {"valence": -2.22, "conduction": 4.14}}, "G₀W₀ from HSE06, in the bulk crystal, on HSE06's scale, with no like correction to the defect's levels": {"known_error": "G₀W₀'s edges aren't shown to be better than the hybrids'. It has no vertex terms or vibrations, its gap of Si is 1.41 eV, or 26% over the 1.12 measured at room temperature, and a start from r²SCAN made seven crystals' gaps 6 to 15% narrower.", "4H-SiC": {"valence": -0.68, "conduction": 3.01}}}, "binding_energy_eV": {"against a free H atom": {"with both in charge 0": {"HSE06": 4.46, "HISS": 4.47, "r²SCAN": 4.41}, "at the valence edge": {"HSE06": 4.46, "HISS": 4.47, "r²SCAN": 4.41}, "at mid-gap": {"HSE06": 4.46, "HISS": 4.47, "r²SCAN": 4.41}, "at the conduction edge": {"HSE06": 3.04, "HISS": 2.95, "r²SCAN": 3.12}}, "against interstitial H, as found at one place 5.0 Å into the 4H-SiC": {"at the valence edge, where HSE06 gives that the charge +1": {"HSE06": 2.64, "r²SCAN": 2.96}, "at mid-gap, where HSE06 gives that the charge +1": {"HSE06": 4.21, "r²SCAN": 4.26}, "at the conduction edge, where HSE06 gives that the charge −1": {"HSE06": 1.82, "r²SCAN": 1.96}}}, "reaction_energy_at_mid-gap_eV": {"exchanging atoms with H₂ molecules": {"HSE06": -2.19, "HISS": -2.21, "r²SCAN": -2.07}}, "effect on the gap of 4H-SiC": {"bare, it has a deep level in the gap; with the passivant, it is neutral across the gap": ["HSE06", "HISS", "r²SCAN"]}, "lowest_held_charges_as_the_Fermi_level_rises_through_that_gap": {"bare": {"HSE06": ["0", "−1"], "HISS": ["0", "−1"], "TASK": ["0", "−1"], "r²SCAN": ["0", "−1"]}, "passivated": {"HSE06": ["0"], "HISS": ["0"], "r²SCAN": ["0"]}}, "charge_transition_levels_eV": {"bare": {"+1/0": {"HSE06": -0.23, "HISS": -0.19}, "0/−1": {"HSE06": 1.72, "HISS": 2.16, "TASK": 1.28, "r²SCAN": 1.32}}, "passivated": "No deep level was found."}, "agreement_of_the_functionals": {"spread_of_the_binding_energy_at_mid-gap": "0.06 eV, or 1% of HSE06's binding energy", "all_give_the_reaction_with_the_elements_one_sign": true, "all_give_one_effect_on_the_gap": true}, "bare_at_mid-gap_in_HSE06": [{"charge": "0", "net_spin_moment_mu_B": 1, "atoms": [{"atom": "C5", "bonds_angstrom": {"Si27": 1.846, "Si19": 1.85, "Si22": 1.85}, "bond_angles_degrees": [114.7, 114.9, 116.2], "iao_charge": -0.82, "iao_charge_in_the_clean_stack": -0.99}], "largest_move_of_a_host_atom_angstrom": {"within 5 Å": 0.16, "beyond": 0.01}, "hirshfeld_spins": {"C5": 0.61}, "hyperfine_couplings_MHz": [{"atom": "C5", "isotope": "C-13", "isotropic": 98.2, "principal_values": [33.3, 33.4, 227.8]}, {"atom": "Si19", "isotope": "Si-29", "isotropic": 32.3, "principal_values": [31.0, 31.4, 34.5]}, {"atom": "Si27", "isotope": "Si-29", "isotropic": 31.9, "principal_values": [30.5, 31.2, 34.1]}, {"atom": "Si22", "isotope": "Si-29", "isotropic": 32.0, "principal_values": [30.9, 31.3, 33.8]}], "localised_orbitals": [{"eV": 2.17, "spin": "down", "filling": 0.0, "share_on_the_near_atoms": 0.87, "largest_shares": {"C5": 0.56}}], "included_correction_for_periodic_images_eV": 0.0}], "passivated_in_HSE06": [{"charge": "0", "net_spin_moment_mu_B": 0, "atoms": [{"atom": "C5", "bonds_angstrom": {"H184": 1.098, "Si27": 1.872, "Si19": 1.876, "Si22": 1.881}, "bond_angles_degrees": [107.3, 107.5, 108.8, 110.3, 111.1, 111.7], "iao_charge": -0.99, "iao_charge_in_the_clean_stack": -0.99}, {"atom": "H184", "bonds_angstrom": {"C5": 1.098}, "iao_charge": 0.21, "iao_charge_in_the_clean_stack": 0.21}], "distances_across_the_defect_angstrom": {"C5–H184": 1.1}, "largest_move_of_a_host_atom_angstrom": {"within 5 Å": 0.02, "beyond": 0.01}, "included_correction_for_periodic_images_eV": 0.0, "near_atoms_angstrom": {"H184": [0.0, -0.01, -0.55], "C5": [0.0, 0.01, 0.55], "Si27": [-0.42, -1.72, 1.13], "Si19": [-1.32, 1.23, 1.08], "Si22": [1.7, 0.51, 1.16], "O272": [1.63, -1.64, -1.85], "C9": [2.1, 2.25, 0.52], "C6": [3.0, -0.73, 0.52], "O274": [2.41, 0.77, -1.86], "O263": [0.51, 2.44, -1.91], "C12": [0.9, -2.96, 0.53], "C7": [-0.91, 2.98, 0.45], "C11": [-2.19, -2.19, 0.68], "C2": [-3.08, 0.67, 0.6], "Si215": [2.84, -0.67, -1.33], "Si210": [2.0, 2.21, -1.33], "C34": [-1.31, 1.24, 3.01], "C37": [1.7, 0.5, 3.04], "C42": [-0.44, -1.72, 3.04]}}], "hydrogen's_vibrations_in_r²SCAN": {"charge": "0", "stretches_with_only_that_bond's_atoms_moving_per_cm": [{"bond": "C5–H184", "length_angstrom": 1.099, "with_H": {"harmonic": 3011, "anharmonic_fundamental": 2892}, "with_D": {"harmonic": 2210, "anharmonic_fundamental": 2146}}], "harmonic_modes_of_its_H_with_all_other_atoms_held_per_cm": [926, 936, 2905], "their_zero_point_energy_eV": {"H": 0.296, "D": 0.209}}, "charges_tried_and_not_held_with_the_passivant": {"r²SCAN": {"+2": "a hole lay in the stack's own filled states, wholly or in part"}}, "run_times": ["r²SCAN relaxation in our DFT code, 24 runs (279 to 281 atoms): 40 to 1,062 s each on 16 vCPUs (AMD EPYC, AMD EPYC 9755, Intel Xeon, Intel Xeon 6975P-C).", "search of the defect's forms with the learned potential PET-MAD, 4 runs (279 to 281 atoms): 256 to 467 s each on 16 vCPUs (AMD EPYC, Intel Xeon).", "r²SCAN single point with a search for lower states in our DFT code, 8 runs (279 to 281 atoms): 90 to 439 s each on 16 vCPUs (AMD EPYC, AMD EPYC 9755, Intel Xeon).", "r²SCAN rough single points on the proposed forms in our DFT code, 10 runs (279 to 281 atoms): 29 to 150 s each on 16 vCPUs (AMD EPYC, AMD EPYC 9R45, Intel Xeon, Intel Xeon 6975P-C).", "HSE06 relaxation in our DFT code, 7 runs (280 to 281 atoms): 210 to 2,324 s each on 16 vCPUs (AMD EPYC, Intel Xeon).", "HSE06 single point with a search for lower states in our DFT code, 4 runs (279 to 280 atoms): 28 to 37 s each on one H200.", "HSE06 relaxation in our DFT code, 3 runs (279 atoms): 20 to 23 s each on one H200.", "HISS single point with a search for lower states in our DFT code, 4 runs (279 to 280 atoms): 56 to 70 s each on one H200.", "TASK single point with a search for lower states in our DFT code, 4 runs (279 to 280 atoms): 89 to 496 s each on 16 vCPUs (AMD EPYC).", "relaxations with a learned potential, and not DFT, 7 runs (280 to 281 atoms): 7 to 18 s each on one shared H100.", "HSE06 single point with a search for lower states in our DFT code (280 atoms): 1,220 s on 32 vCPUs (AMD EPYC 9755).", "HISS single point with a search for lower states in our DFT code (280 atoms): 493 s on 32 vCPUs (AMD EPYC).", "r²SCAN displacements of hydrogen in our DFT code (280 atoms): 1,351 s on 16 vCPUs (Intel Xeon).", "HSE06 relaxation in our DFT code (281 atoms): 22 s on one H100.", "HSE06 single point with a search for lower states in our DFT code, 3 runs (281 atoms): 33 to 51 s each on one H100."]}